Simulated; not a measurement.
{"formula": "HgMn3Cl8", "space_group": "R-3m", "property": "orbital make-up of the electronic states", "method": {"name": "r²SCAN+U+rVV10 (U = 1.7 eV on Mn), with Löwdin's projections of the states", "program": "our DFT code", "known_error": "In our tests on eleven compounds of Cr to Ni, VASP's U, which acts on other orbitals than our DFT code's, gave the d states 1 to 9 points more of the valence edge, in one made the lowest empty state another band's, and moved the d states' centre up by up to 0.4 eV and the anion's p down by up to 0.6 in the five where those were compared, while another choice of orbitals often changes a share by 10 to 60% of itself."}, "notes": ["Our DFT code projects the states on free atoms' orbitals, made orthogonal by Löwdin's method, and our own script averages over energy, so counts and shares are approximate.", "A shell's centre is the mean energy of the middle 80% of its filled states, over all its element's atoms, and its marks are the means around their 10% and 90% points. Its count includes its share of the bonds, so a formally empty shell has one too.", "Energies are from the valence-band top, and states are counted down to −12 eV, or −17 for Hg 5d and Cl 3p. A shell may have gaps between its marks, so its centre is a mean and needn't be a level. Weight in a distant band can pull a mark far out, and the centre too.", "The U lowers the filled states of the shell that it acts on and raises the empty ones, so these figures depend on its size.", "The shares of the highest filled and the lowest empty state are means over any states that are degenerate with them. Those within 0.3 eV can differ, since a flatter band nearby can outweigh that state.", "These states are calculated without spin–orbit coupling, which would split Hg 5d.", "The remaining notes are on the crystal's structure and ground state.", "In our tests on five chlorides and bromides, the gap in r²SCAN with a U was up to 1.5 eV too narrow.", "r²SCAN+U+rVV10 can choose the wrong magnetic order, or give one to a crystal that really has none."], "caution": "Some of these results are doubtful; see the notes after them.", "structure": {"cell": {"a": 7.497, "c": 17.432}, "sites": [["Hg", "3a", 0, 0, 0], ["Mn", "9e", 0.5, 0, 0], ["Cl", "6c", 0, 0, 0.2538], ["Cl", "18h", 0.1595, 0.8405, 0.5855]], "relaxed_in": "r²SCAN+U+rVV10 (U = 1.7 eV on Mn)", "starting_structure": "a calculated one from the Alexandria database"}, "values": {"filled_shells": {"Hg 5d": {"electrons_per_atom": 10.0, "centre_eV": -5.63, "lower_mark_eV": -6.0, "upper_mark_eV": -3.4}, "Mn 3d": {"electrons_per_atom": 5.2, "centre_eV": -2.76, "lower_mark_eV": -4.1, "upper_mark_eV": -0.6}, "Cl 3p": {"electrons_per_atom": 5.6, "centre_eV": -2.41, "lower_mark_eV": -4.2, "upper_mark_eV": -0.6}}, "shares_within_0.3_eV_of_the_valence_band_top_percent": {"Cl 3p": 66, "Mn 3d": 33, "the rest": 1}, "shares_within_0.3_eV_of_the_conduction_band_bottom_percent": {"Cl 3p": 27, "Mn 3d": 6, "the rest": 67}, "shares_of_the_highest_filled_state_percent": {"Cl 3p": 67, "Mn 3d": 32, "Hg 5d": 1}, "shares_of_the_lowest_empty_state_percent": {"Cl 3p": 25, "Mn 3d": 5, "the rest": 70}}, "ground_state": {"method": "r²SCAN+U+rVV10", "program": "our DFT code", "energy_above_hull_meV_per_atom": 15, "magnetic_order": "antiferromagnetic", "kind_of_order_is_decided_in_this_method": false}, "notes_on_the_results": {"notes": ["The rest of the states lies in shells that aren't named, such as most elements' outer s, or in no orbital, as between the atoms. At the conduction-band bottom it is so large that the named shells are a poor description. Most metals' empty p shells aren't projected on, so their neighbours' counts and shares take in part of that weight.", "The remaining notes are on the crystal's structure and ground state.", "The crystal's relaxation began in space group C2/m with 12 atoms in the primitive cell, and ended within 0.03 Å of the higher symmetry of space group R-3m.", "The magnetic order is undecided, since the lowest states are too close to rank with confidence.", "The gap depends on the order: in r²SCAN+U+rVV10 and on the same k-points, another state, with a net moment of 15.0 μB per formula unit, has a gap that is 0.09 eV narrower."]}, "run_times": {"this_property": ["Our DFT code, r²SCAN+U+rVV10 single point with density of states (24 atoms, 4×4×4 k-mesh, 9×9×9 k-mesh for the density of states, spin-polarised): 2.0 min on 16 vCPUs (Intel Xeon)."]}}